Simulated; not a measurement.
{"formula": "HfZrTiPd4As4", "space_group": "Pm", "property": "orbital make-up of the electronic states", "method": {"name": "r²SCAN, with Löwdin's projections of the states", "program": "our DFT code", "known_error": "In our tests on 61 crystals, our DFT code and VASP agreed within 0.05 eV on a centre and 1 point on a share nine times in ten, but another choice of orbitals often changes a share by 10 to 60% of itself, and typically moves a centre by 0.1 eV, or by 0.3 for an early metal's d and 0.7 for a metal's p."}, "notes": ["Our DFT code projects the states on free atoms' orbitals, made orthogonal by Löwdin's method, and our own script averages over energy, so counts and shares are approximate.", "A shell's centre is the mean energy of the middle 80% of its filled states, over all its element's atoms, and its marks are the means around their 10% and 90% points. Its count includes its share of the bonds, so a formally empty shell has one too.", "Energies are from the Fermi level, and states are counted down to −12 eV, or −17 for Hf 5d, Zr 4d, Ti 3d, As 4s and As 4p. A shell may have gaps between its marks, so its centre is a mean and needn't be a level. Weight in a distant band can pull a mark far out, and the centre too.", "Densities of states are of both spins, and are converged to about 5%, except beside narrow peaks and in dips. Those at the Fermi level are averaged over about 0.1 eV, so beside a steep edge they take in its tail.", "The rest of the states lies in shells that aren't named, such as most elements' outer s, or in no orbital, as between the atoms. Most metals' empty p shells aren't projected on, so their neighbours' counts and shares take in part of that weight.", "These states are calculated without spin–orbit coupling, which would split Hf 5d."], "structure": {"cell": {"a": 6.604, "b": 3.868, "c": 7.627, "beta": 90.72}, "sites": [["Hf", "1a", 0, 0, 0], ["Zr", "1a", 0.4975, 0, 0.1369], ["Ti", "1b", 0.9211, 0.5, 0.6259], ["Pd", "1a", 0.0856, 0, 0.3772], ["Pd", "1a", 0.5985, 0, 0.7524], ["Pd", "1b", 0.3049, 0.5, 0.8736], ["Pd", "1b", 0.82, 0.5, 0.2531], ["As", "1a", 0.1926, 0, 0.6861], ["As", "1a", 0.6913, 0, 0.4448], ["As", "1b", 0.2222, 0.5, 0.1997], ["As", "1b", 0.7155, 0.5, 0.9331]], "relaxed_in": "r²SCAN", "starting_structure": "a calculated one from the Open Quantum Materials Database"}, "values": {"filled_shells": {"Hf 5d": {"electrons_per_atom": 3.1, "centre_eV": -3.27, "lower_mark_eV": null, "upper_mark_eV": -0.8}, "Zr 4d": {"electrons_per_atom": 3.1, "centre_eV": -2.94, "lower_mark_eV": -7.7, "upper_mark_eV": -0.7}, "Ti 3d": {"electrons_per_atom": 2.8, "centre_eV": -2.23, "lower_mark_eV": -5.8, "upper_mark_eV": -0.6}, "Pd 4d": {"electrons_per_atom": 9.2, "centre_eV": -3.75, "lower_mark_eV": -5.6, "upper_mark_eV": -1.7}, "As 4s": {"electrons_per_atom": 1.6, "centre_eV": -12.05, "lower_mark_eV": -12.9, "upper_mark_eV": -7.1}, "As 4p": {"electrons_per_atom": 3.7, "centre_eV": -4.14, "lower_mark_eV": -6.4, "upper_mark_eV": -1.2}}, "states_at_the_fermi_level_per_eV_per_atom": 0.13, "mean_states_per_eV_per_atom_in_ranges_from_the_fermi_level": {"−1.5 to 0 eV": 0.5, "−0.3 to 0 eV": 0.14, "0 to 0.3 eV": 0.29, "0 to 1.5 eV": 0.64}, "shares_at_the_fermi_level_percent": {"Ti 3d": 22, "Pd 4d": 20, "Zr 4d": 19, "Hf 5d": 17, "As 4p": 16, "As 4s": 1, "the rest": 5}, "states_at_the_fermi_level_per_eV_per_atom_of_its_element": {"Hf 5d": 0.24, "Zr 4d": 0.28, "Ti 3d": 0.32, "Pd 4d": 0.071, "As 4s": 0.004, "As 4p": 0.059}}, "ground_state": {"method": "r²SCAN", "program": "our DFT code", "energy_above_hull_meV_per_atom": 27, "magnetic_order": "none"}, "notes_on_the_results": {"notes": ["Part of Hf 5d lies far down, among the s bands, which pull its lower mark down to −8.5 eV, so that isn't given as a value.", "Within 1.5 eV of the Fermi level the density of states, per eV and atom and averaged over about 0.1 eV, is highest (0.87) at −0.85 eV. Within 1.5 eV of the Fermi level it is lowest (0.12) at −0.05 eV."]}, "run_times": {"this_property": ["Our DFT code, r²SCAN single point with density of states (11 atoms, 270 k-points, 1,530-point k-mesh for the density of states): 2.3 min on 16 vCPUs (Intel Xeon)."]}}